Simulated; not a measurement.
{"formula": "C10H12O3", "space_group": "P-1", "property": "orbital make-up of the electronic states", "method": {"name": "r²SCAN+rVV10, with Löwdin's projections of the states", "program": "our DFT code", "known_error": "In our tests on 61 crystals, our DFT code and VASP agreed within 0.05 eV on a centre and 1 point on a share nine times in ten, but another choice of orbitals often changes a share by 10 to 60% of itself, and typically moves a centre by 0.1 eV, or by 0.3 for an early metal's d and 0.7 for a metal's p."}, "notes": ["Our DFT code projects the states on free atoms' orbitals, made orthogonal by Löwdin's method, and our own script averages over energy, so counts and shares are approximate.", "A shell's centre is the mean energy of the middle 80% of its filled states, over all its element's atoms, and its marks are the means around their 10% and 90% points. Its count includes its share of the bonds, so a formally empty shell has one too.", "What a shell has below the lowest energy that is counted, as in the 2s bands of N, O and F, is left out, so its count can be short.", "Energies are from the valence-band top, and states are counted down to −12 eV. A shell may have gaps between its marks, so its centre is a mean and needn't be a level. Weight in a distant band can pull a mark far out, and the centre too.", "The shares of the highest filled and the lowest empty state are means over any states that are degenerate with them. Those within 0.3 eV can differ, since a flatter band nearby can outweigh that state.", "The rest of the states lies in shells that aren't named, such as most elements' outer s, or in no orbital, as between the atoms.", "The remaining notes are on the crystal's structure and ground state.", "In a crystal of molecules, the gap in r²SCAN+rVV10 was typically 35 to 45% narrower than by G₀W₀ in our tests."], "values": {"filled_shells": {"C 2p": {"electrons_per_atom": 2.7, "centre_eV": -5.02, "lower_mark_eV": -8.9, "upper_mark_eV": -1.4}, "H 1s": {"electrons_per_atom": 0.6, "centre_eV": -5.4, "lower_mark_eV": -9.5, "upper_mark_eV": -2.9}, "O 2p": {"electrons_per_atom": 4.5, "centre_eV": -4.98, "lower_mark_eV": -9.2, "upper_mark_eV": -2.1}}, "shares_within_0.3_eV_of_the_valence_band_top_percent": {"C 2p": 72, "O 2p": 20, "H 1s": 7, "the rest": 1}, "shares_within_0.3_eV_of_the_conduction_band_bottom_percent": {"C 2p": 65, "O 2p": 19, "H 1s": 8, "the rest": 8}, "shares_of_the_highest_filled_state_percent": {"C 2p": 75, "O 2p": 17, "H 1s": 7, "the rest": 1}, "shares_of_the_lowest_empty_state_percent": {"C 2p": 62, "O 2p": 21, "H 1s": 9, "the rest": 8}}, "structure": {"cell": {"a": 5.005, "b": 7.94, "c": 11.61, "alpha": 76.07, "beta": 82.2, "gamma": 78.56}, "sites": [["C", "2i", 0.0162, 0.2338, 0.2176], ["C", "2i", 0.0069, 0.0665, 0.6528], ["C", "2i", 0.0772, 0.5856, 0.813], ["C", "2i", 0.1178, 0.874, 0.6875], ["C", "2i", 0.2931, 0.4594, 0.4109], ["C", "2i", 0.3114, 0.5111, 0.7503], ["C", "2i", 0.3354, 0.8682, 0.9559], ["C", "2i", 0.3502, 0.7952, 0.628], ["C", "2i", 0.4082, 0.2498, 0.0792], ["C", "2i", 0.4532, 0.6149, 0.6575], ["H", "2i", 0.0449, 0.1361, 0.718], ["H", "2i", 0.032, 0.4983, 0.1166], ["H", "2i", 0.0017, 0.8629, 0.0582], ["H", "2i", 0.2149, 0.9113, 0.3502], ["H", "2i", 0.1, 0.1253, 0.5657], ["H", "2i", 0.1133, 0.4156, 0.3919], ["H", "2i", 0.3082, 0.4165, 0.5069], ["H", "2i", 0.3098, 0.3206, -0.0017], ["H", "2i", 0.2555, 0.6029, 0.3886], ["H", "2i", 0.3828, 0.3698, 0.7743], ["H", "2i", 0.4547, 0.8775, 0.5541], ["H", "2i", 0.4685, 0.3473, 0.119], ["O", "2i", 0.1781, 0.7817, 0.0392], ["O", "2i", 0.2382, 0.1467, 0.1605], ["O", "2i", 0.2811, 0.0257, 0.9105]], "relaxed_in": "r²SCAN+rVV10", "starting_structure": "a measured one from the Crystallography Open Database"}, "ground_state": {"method": "r²SCAN+rVV10", "program": "our DFT code", "energy_above_hull_meV_per_atom": 156, "magnetic_order": "none"}, "notes_on_the_results": {"notes": ["The remaining notes are on the crystal's structure and ground state.", "Its volume ends 5% smaller than in the measured structure from which it began. The calculation leaves out thermal and zero-point expansion."]}, "run_times": {"this_property": ["Our DFT code, r²SCAN+rVV10 single point with density of states (50 atoms, 60 k-points, 480-point k-mesh for the density of states): 2.4 min on 16 vCPUs (Intel Xeon)."]}}